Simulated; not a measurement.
{"material": "amorphous SiO₂/largely crystalline HfO₂ with an oxide layer of 50% Mg and 50% Ti", "family": "dipole layers between amorphous silica and largely crystalline hafnia", "design": {"dopant": "Mg", "codopant": "Ti", "share": 50}, "added_cations_1e14_per_cm2": {"Mg": 3.63, "Ti": 3.63}, "method": "Learned potentials made this structure. NEP89 quenched the two films, and PET-MAD relaxed them, and then, with every mass set to 25 u, melted the middle of the stack at 5000 K, held it at 3200 K for 4.5 ps, cooled it to 1400 K in 9 ps and then to 100 K, and relaxed it. r²SCAN at 500 eV (PAW, Γ point, dipole correction) then relaxed it for up to 12 steps, towards 0.12 eV/Å. Atoms tagged 0 stayed where the potentials put them, and those tagged 2 moved as one body. The undoped stacks' and crystalline oxides' values were calculated beforehand in the DFT code, with the same PAW files. A threshold shift is the vacuum step of a blank, which is the same stack with a layer of HfO₂, less this stack's.", "check_against_measurements": "This method missed its check: for six elements, differences between mean shifts were 0.32 V off, where 0.25 was allowed and predicting no change gives 0.44. That supports a large change's direction, and not its size. The other quantities are unchecked. Measured with Ti alone, in other stacks: about +0.25 V for 1 nm of its oxide (Maeng et al., Applied Physics Letters 96, 082905, 2010).", "limits": "There is no silicon channel, gate metal or fixed charge, and the layer was put at the interface by hand. The potentials have no explicit long-range electrostatics. PET-MAD's energies favour large dipoles more than r²SCAN's do, so it probably exaggerates differences between layers. The slab's free faces can set its gap. The melt's height is fixed by an assumed volume for each oxide, which the added thickness mostly repeats.", "note": "This is one small glass. Its step scatters from glass to glass by 0.6 to 1.2 V, depending on the layer, so only the mean of many is a prediction. A state's shares are as the DFT code divides it among the atoms, and another division would give other shares.", "zero_of_the_shifts": "The blank only adds HfO₂ to HfO₂, which should shift nothing, yet its vacuum step lies 0.26 ± 0.05 V from that of the stack with no layer, for an unknown cause. So the zero of these shifts is unsure by about that much, and those from the blank were mostly more negative than the measured ones. This layer's mean shift is negative from the blank and positive from the stack with no layer, so the calculation doesn't show which way it moves a threshold.", "threshold_shift_of_all_cells_V": {"mean": -0.203, "standard_error": 0.084, "cells": 128, "mean_from_the_stack_with_no_layer": 0.062}, "r2SCAN": {"vacuum_step_hafnia_less_silica_eV": -0.517, "slab_gap_eV": 2.95, "highest_filled_state_shares": {"Si": 0.02, "O": 0.95, "Hf": 0.03, "Mg": 0.0, "Ti": 0.0}, "lowest_empty_state_shares": {"Si": 0.02, "O": 0.2, "Hf": 0.0, "Mg": 0.0, "Ti": 0.78}, "threshold_shift_V": -1.088, "largest_force_left_eV_per_angstrom": 0.114, "dopants": {"Mg": {"effective_coordination_number": 3.84, "oxygen_bond_angstrom": 2.004, "share_of_its_oxygens_on_Si": 0.64, "share_of_its_oxygens_on_Hf": 0.29}, "Ti": {"effective_coordination_number": 4.14, "oxygen_bond_angstrom": 1.877, "share_of_its_oxygens_on_Si": 0.53, "share_of_its_oxygens_on_Hf": 0.35}}, "Si_O_Si_bridges": 38, "oxygens_on_one_Si": 20, "O_O_bonds": 0}, "structure_from_the_learned_potentials": {"cell_angstrom": [10.5, 10.5, 29.0], "elements": "Si Si O O Si O O Si O Si Si Si O O O O Si Si O O O O Si O O O O O Si O Si O O O O O Si O Si O Si O O O O O O O O O Si O Si Si Si Si O Si O O O O O Si Si O O O O O O Si O Hf O Hf O O O O O O O O O Hf O Hf Hf O O O O O O Hf Hf O Hf Hf O O O O O O Hf Hf O Hf Hf Hf O O Hf O Hf O O Hf O Hf O O Hf Hf O Hf O O O O O O Hf O O O O Hf O Hf O O O O Mg O O O O Mg Mg Ti O O O Ti Ti Ti O Mg O O", "tags": "01100001000110100010110101011010010101101011100000010111000111101101010122212111112121121221121211112112222111212221222222221211222111221122111111111111111111111111", "positions_angstrom": [[4.136, 7.156, 6.565], [6.886, 0.73, 14.817], [7.557, 2.581, 11.371], [8.192, 3.64, 8.883], [0.783, 10.255, 6.217], [3.46, 0.611, 9.249], [5.888, 6.121, 8.783], [3.328, 6.724, 11.653], [10.328, 5.417, 8.162], [1.398, 2.364, 6.71], [1.23, 7.497, 6.136], [3.226, 6.419, 14.573], [6.114, 2.109, 14.276], [1.045, 3.868, 6.286], [2.936, 2.86, 10.486], [9.166, 0.664, 9.082], [3.33, 0.616, 7.641], [4.938, 7.411, 9.18], [4.093, 6.405, 13.055], [4.761, 0.127, 7.102], [6.576, 4.557, 13.448], [9.321, 6.045, 14.969], [5.347, 4.935, 7.761], [2.711, 0.719, 12.067], [4.253, 4.158, 8.67], [7.102, 10.212, 13.608], [7.31, 9.97, 7.318], [1.204, 7.249, 10.145], [8.802, 6.539, 11.168], [4.71, 5.647, 6.446], [8.496, 3.509, 10.457], [0.608, 2.029, 8.091], [0.932, 1.259, 5.581], [1.075, 0.873, 10.35], [3.703, 7.352, 8.124], [2.962, 5.393, 10.797], [5.804, 9.42, 7.386], [5.233, 4.24, 11.228], [0.393, 5.723, 15.428], [8.168, 1.87, 6.936], [10.412, 1.622, 9.479], [9.794, 10.191, 6.813], [8.795, 2.538, 18.709], [5.986, 0.217, 16.091], [2.188, 7.717, 12.249], [0.265, 6.257, 5.692], [1.03, 7.616, 7.765], [5.348, 8.243, 6.318], [2.071, 10.156, 7.235], [5.714, 8.797, 8.89], [7.937, 3.423, 7.31], [9.983, 2.833, 10.453], [8.584, 0.428, 7.56], [2.698, 1.282, 10.516], [3.91, 4.143, 10.294], [0.679, 7.718, 11.644], [6.418, 3.913, 7.133], [10.377, 4.962, 6.599], [2.784, 7.264, 5.708], [4.545, 7.391, 10.758], [10.158, 6.545, 12.094], [8.359, 4.994, 11.05], [8.292, 1.207, 15.505], [0.256, 6.779, 8.93], [3.843, 1.265, 13.255], [7.624, 7.317, 11.956], [2.973, 2.084, 7.012], [9.283, 7.1, 9.681], [0.846, 8.879, 5.366], [1.682, 5.842, 14.389], [8.918, 4.305, 6.355], [8.72, 1.453, 19.838], [3.619, 0.253, 23.57], [10.239, 7.25, 22.107], [6.105, 2.001, 21.807], [8.711, 5.61, 19.575], [6.102, 5.5, 21.814], [2.26, 7.289, 19.89], [0.348, 4.326, 16.25], [10.135, 4.148, 19.924], [4.634, 5.704, 17.953], [7.591, 8.961, 17.744], [0.854, 8.999, 21.814], [9.45, 6.259, 17.875], [0.851, 5.501, 21.82], [0.885, 7.167, 18.362], [3.975, 3.154, 16.889], [2.326, 2.002, 23.199], [6.086, 10.46, 18.018], [8.867, 3.75, 23.575], [8.828, 2.006, 21.611], [6.334, 3.93, 16.164], [9.991, 0.39, 19.947], [3.581, 2.008, 21.615], [7.506, 7.38, 19.709], [10.238, 3.751, 22.104], [3.621, 1.69, 19.311], [1.664, 5.229, 18.462], [0.275, 3.383, 18.03], [1.263, 0.148, 17.977], [6.104, 9.0, 21.812], [5.6, 1.887, 18.498], [10.06, 7.331, 20.03], [3.579, 8.999, 21.618], [3.617, 3.75, 23.573], [8.825, 5.5, 21.618], [2.325, 5.499, 23.204], [3.492, 8.909, 19.472], [4.974, 8.754, 17.962], [8.75, 8.981, 19.464], [2.324, 8.999, 23.202], [8.985, 7.726, 16.358], [8.867, 0.253, 23.565], [8.866, 7.25, 23.577], [7.574, 8.999, 23.2], [4.784, 7.2, 19.997], [10.242, 0.251, 22.098], [6.426, 3.749, 23.625], [3.576, 5.5, 21.617], [7.576, 2.002, 23.195], [3.616, 7.25, 23.572], [4.992, 0.251, 22.1], [6.428, 0.252, 23.625], [1.176, 3.749, 23.631], [3.365, 5.593, 19.512], [7.574, 5.499, 23.202], [10.398, 9.083, 11.978], [5.63, 3.818, 17.991], [1.179, 0.252, 23.625], [1.176, 7.253, 23.634], [6.426, 7.251, 23.627], [3.351, 0.414, 17.451], [4.817, 0.047, 19.934], [2.273, 0.06, 19.774], [4.988, 3.75, 22.1], [8.828, 8.997, 21.617], [4.309, 3.716, 19.832], [2.229, 8.688, 17.837], [0.854, 2.002, 21.812], [4.988, 7.248, 22.101], [9.301, 9.158, 15.006], [6.169, 7.092, 18.167], [6.992, 5.053, 18.804], [1.766, 2.294, 18.708], [7.133, 6.807, 16.352], [0.063, 1.479, 16.988], [8.469, 8.985, 13.117], [4.972, 1.581, 12.112], [1.404, 10.116, 15.845], [3.32, 7.89, 15.224], [10.481, 1.059, 13.816], [7.464, 5.177, 15.17], [6.042, 5.98, 12.248], [4.622, 3.516, 15.303], [4.099, 5.262, 15.247], [0.606, 7.104, 16.296], [3.528, 2.68, 13.973], [9.969, 0.505, 15.36], [6.19, 2.948, 12.525], [3.117, 9.68, 15.872], [10.164, 9.003, 17.973], [0.785, 0.256, 12.344], [3.734, 0.069, 14.344], [7.564, 0.313, 19.617]]}, "structure_after_r2SCAN": {"cell_angstrom": [10.5, 10.5, 29.0], "elements": "Si Si O O Si O O Si O Si Si Si O O O O Si Si O O O O Si O O O O O Si O Si O O O O O Si O Si O Si O O O O O O O O O Si O Si Si Si Si O Si O O O O O Si Si O O O O O O Si O Hf O Hf O O O O O O O O O Hf O Hf Hf O O O O O O Hf Hf O Hf Hf O O O O O O Hf Hf O Hf Hf Hf O O Hf O Hf O O Hf O Hf O O Hf Hf O Hf O O O O O O Hf O O O O Hf O Hf O O O O Mg O O O O Mg Mg Ti O O O Ti Ti Ti O Mg O O", "tags": "01100001000110100010110101011010010101101011100000010111000111101101010122212111112121121221121211112112222111212221222222221211222111221122111111111111111111111111", "positions_angstrom": [[4.136, 7.156, 6.565], [7.308, 0.083, 14.793], [7.693, 2.288, 11.221], [8.192, 3.64, 8.883], [0.783, 10.255, 6.217], [3.46, 0.611, 9.249], [5.888, 6.121, 8.783], [3.618, 6.562, 11.702], [10.328, 5.417, 8.162], [1.398, 2.364, 6.71], [1.23, 7.497, 6.136], [3.882, 5.954, 14.51], [6.678, 1.518, 14.208], [1.045, 3.868, 6.286], [2.989, 2.792, 10.517], [9.166, 0.664, 9.082], [3.33, 0.616, 7.641], [4.938, 7.411, 9.18], [4.572, 6.138, 12.944], [4.761, 0.127, 7.102], [6.895, 3.97, 13.448], [10.084, 5.317, 14.833], [5.347, 4.935, 7.761], [2.848, 0.625, 12.031], [4.253, 4.158, 8.67], [7.687, 9.766, 13.507], [7.31, 9.97, 7.318], [1.311, 7.079, 10.11], [8.948, 6.334, 11.21], [4.71, 5.647, 6.446], [8.541, 3.374, 10.421], [0.608, 2.029, 8.091], [0.932, 1.259, 5.581], [1.087, 0.81, 10.386], [3.703, 7.352, 8.124], [3.207, 5.273, 10.836], [5.804, 9.42, 7.386], [5.428, 3.884, 11.159], [1.148, 4.997, 15.301], [8.168, 1.87, 6.936], [10.449, 1.576, 9.482], [9.794, 10.191, 6.813], [9.451, 1.922, 18.682], [6.26, -0.629, 15.846], [2.383, 7.378, 12.339], [0.265, 6.257, 5.692], [1.03, 7.616, 7.765], [5.348, 8.243, 6.318], [2.071, 10.156, 7.235], [5.714, 8.797, 8.89], [7.937, 3.423, 7.31], [10.076, 2.838, 10.408], [8.584, 0.428, 7.56], [2.704, 1.234, 10.517], [4.063, 3.996, 10.308], [0.917, 7.424, 11.662], [6.418, 3.913, 7.133], [10.377, 4.962, 6.599], [2.784, 7.264, 5.708], [4.548, 7.461, 10.731], [10.352, 6.258, 12.053], [8.363, 4.823, 11.102], [8.586, 0.311, 15.84], [0.256, 6.779, 8.93], [4.206, 0.875, 13.048], [7.833, 7.016, 12.131], [2.973, 2.084, 7.012], [9.325, 7.024, 9.756], [0.846, 8.879, 5.366], [2.417, 5.228, 14.258], [8.918, 4.305, 6.355], [9.504, 0.718, 19.694], [4.481, -0.544, 23.414], [11.101, 6.453, 21.951], [6.967, 1.204, 21.65], [9.486, 4.772, 19.429], [6.965, 4.703, 21.658], [3.079, 6.472, 19.76], [1.174, 3.57, 16.058], [11.027, 3.38, 19.798], [5.418, 4.926, 17.806], [8.304, 8.192, 17.619], [1.716, 8.202, 21.658], [10.26, 5.356, 17.739], [1.713, 4.704, 21.664], [1.668, 6.384, 18.264], [4.786, 2.559, 16.594], [3.188, 1.204, 23.042], [6.834, 9.689, 17.771], [9.729, 2.952, 23.419], [9.69, 1.209, 21.455], [7.16, 3.31, 16.022], [10.81, -0.336, 19.748], [4.443, 1.211, 21.458], [8.322, 6.573, 19.56], [11.1, 2.953, 21.948], [4.395, 0.913, 19.199], [2.485, 4.453, 18.289], [1.092, 2.713, 17.908], [1.938, -0.574, 17.964], [6.966, 8.202, 21.655], [6.303, 1.096, 18.226], [10.849, 6.531, 19.878], [4.441, 8.201, 21.462], [4.479, 2.953, 23.417], [9.687, 4.702, 21.462], [3.187, 4.702, 23.047], [4.268, 8.133, 19.344], [5.719, 7.984, 17.836], [9.479, 8.207, 19.342], [3.187, 8.202, 23.046], [9.752, 6.972, 16.281], [9.73, -0.544, 23.409], [9.728, 6.453, 23.421], [8.436, 8.202, 23.043], [5.605, 6.409, 19.847], [11.104, -0.546, 21.942], [7.288, 2.952, 23.468], [4.438, 4.702, 21.461], [8.438, 1.204, 23.039], [4.478, 6.452, 23.416], [5.854, -0.546, 21.944], [7.29, -0.545, 23.468], [2.038, 2.952, 23.474], [4.182, 4.799, 19.367], [8.436, 4.702, 23.046], [10.664, 8.798, 12.009], [6.427, 3.043, 17.822], [2.041, -0.546, 23.469], [2.038, 6.455, 23.478], [7.288, 6.454, 23.471], [3.997, -0.27, 17.326], [5.638, -0.73, 19.741], [3.078, -0.678, 19.696], [5.85, 2.953, 21.943], [9.69, 8.199, 21.46], [5.114, 2.918, 19.654], [2.881, 8.001, 17.828], [1.716, 1.205, 21.655], [5.851, 6.451, 21.945], [9.881, 8.473, 14.981], [6.929, 6.323, 18.058], [7.734, 4.292, 18.687], [2.541, 1.546, 18.552], [7.916, 6.073, 16.239], [0.623, 0.762, 17.021], [8.926, 8.443, 13.189], [5.363, 0.895, 11.91], [1.976, 9.491, 15.831], [3.93, 7.435, 15.14], [10.752, 0.608, 14.03], [8.204, 4.548, 14.982], [6.416, 5.43, 12.266], [5.463, 3.128, 15.103], [4.886, 4.892, 15.138], [1.356, 6.364, 16.198], [4.368, 2.408, 13.592], [10.39, -0.17, 15.51], [6.376, 2.378, 12.485], [3.731, 9.233, 15.701], [10.838, 8.186, 17.837], [0.95, 0.004, 12.404], [4.032, -0.267, 14.143], [8.37, -0.437, 19.456]]}, "run_times": ["melt and quench of 2 cells with the learned potential PET-MAD, 64 runs (164 atoms): 3,174 to 5,339 s each on 4 vCPUs (AMD EPYC, Intel Xeon).", "r²SCAN relaxation, 128 runs (164 atoms): 105 to 850 s each on 16 vCPUs (AMD EPYC, Intel Xeon).", "HSE06 single point, 4 runs (164 atoms): 424 to 1,184 s each on 16 vCPUs (AMD EPYC, Intel Xeon)."]}